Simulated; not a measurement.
{"formula": "BaPd4BiP2", "space_group": "P4/mmm", "property": "plasma frequency and Fermi velocity", "method": {"name": "r²SCAN", "program": "The DFT code and BoltzTraP2 26.3.1", "known_error": "In our tests on 28 metals, its plasma frequencies missed the measured ones by 13% in the median and were mostly too high, most of all in the magnets Fe and FeSn, at 1.7 and 2.6 times the measured."}, "notes": ["BoltzTraP2 interpolated the bands from 126 irreducible k-points. The sums over the Fermi surface are at 300 K, without spin–orbit coupling. The plasma frequency is Drude's, unscreened. All electrons are taken to have one mean free path λ, which isn't calculated. Correlations that make electrons heavier are left out."], "structure": {"cell": {"a": 4.171, "c": 9.846}, "sites": [["Ba", "1a", 0, 0, 0], ["Pd", "4i", 0, 0.5, 0.3016], ["Bi", "1b", 0, 0, 0.5], ["P", "2h", 0.5, 0.5, 0.1922]], "relaxed_in": "r²SCAN", "starting_structure": "a calculated one from the Alexandria database"}, "values": {"plasma_frequency_eV": 4.44, "rms_fermi_velocity_1e5_m_per_s": 5.31, "resistivity_times_mean_free_path_1e-16_ohm_m2": 13.8, "lowest_plasma_frequency_eV": 1.58, "highest_plasma_frequency_eV": 5.33, "resistivity_times_mean_free_path_along_best_axis_1e-16_ohm_m2": 9.71, "resistivity_times_mean_free_path_along_worst_axis_1e-16_ohm_m2": 92.0}, "ground_state": {"method": "r²SCAN", "program": "dft", "energy_above_hull_meV_per_atom": 80, "magnetic_order": "none"}, "notes_on_the_results": {"notes": ["The plasma frequency is 5.33 eV in the ab plane and 1.58 along c, with a root mean square of 4.44. On their own k-mesh, these sums have 0.57 states per eV and atom at the Fermi level.", "The resistivity times λ is 9.71 × 10⁻¹⁶ Ω m² in the ab plane and 92.0 along c, with a harmonic mean of 13.8."]}, "run_times": {"this_property": ["r²SCAN single point with band energies, 2 runs (8 atoms, 256 k-points): 13 s (bands at 56 k-points) and 14 s (bands at 126 k-points) on 4 vCPUs (AMD EPYC).", "r²SCAN single point with band energies (8 atoms, 256 k-points, bands at 320 k-points): 12 s on 16 vCPUs (AMD EPYC).", "BoltzTraP2, band interpolation and Boltzmann transport, 2 runs (8 atoms, 6 bands): 3 s (56 irreducible k-points) and 6 s (126 irreducible k-points) on 4 vCPUs (AMD EPYC).", "Together these used 5.6 vCPU-minutes."]}}